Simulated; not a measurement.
{"formula": "Sr2PtGe2", "space_group": "C2/m", "property": "plasma frequency and Fermi velocity", "method": {"name": "r²SCAN", "program": "The DFT code and BoltzTraP2 26.3.1", "known_error": "In our tests on 28 metals, its plasma frequencies missed the measured ones by 13% in the median and were mostly too high, most of all in the magnets Fe and FeSn, at 1.7 and 2.6 times the measured."}, "notes": ["BoltzTraP2 interpolated the bands from 713 irreducible k-points. The sums over the Fermi surface are at 300 K, without spin–orbit coupling. The plasma frequency is Drude's, unscreened. All electrons are taken to have one mean free path λ, which isn't calculated. Correlations that make electrons heavier are left out."], "values": {"plasma_frequency_eV": 3.14, "rms_fermi_velocity_1e5_m_per_s": 4.61, "resistivity_times_mean_free_path_1e-16_ohm_m2": 25.1, "lowest_plasma_frequency_eV": 1.84, "highest_plasma_frequency_eV": 4.24, "resistivity_times_mean_free_path_along_best_axis_1e-16_ohm_m2": 14.3, "resistivity_times_mean_free_path_along_worst_axis_1e-16_ohm_m2": 59.1}, "structure": {"cell": {"a": 11.574, "b": 4.475, "c": 10.966, "beta": 117.9}, "sites": [["Sr", "4i", 0.0014, 0, 0.3332], ["Sr", "4i", 0.1875, 0, 0.1084], ["Pt", "4i", 0.2819, 0, 0.6582], ["Ge", "4i", 0.3209, 0, 0.4393], ["Ge", "4i", 0.492, 0, 0.116]], "relaxed_in": "r²SCAN", "starting_structure": "a calculated one from the Open Quantum Materials Database"}, "ground_state": {"method": "r²SCAN", "program": "dft", "energy_above_hull_meV_per_atom": 80, "magnetic_order": "none"}, "notes_on_the_results": {"notes": ["The plasma frequency is 4.24 eV along b, 2.87 at 8° from the normal to the ab plane and 1.84 at 8° from a, with a root mean square of 3.14. On their own k-mesh, these sums have 0.45 states per eV and atom at the Fermi level.", "The resistivity times λ is 14.3 × 10⁻¹⁶ Ω m² along b, 30.7 at 10° from the normal to the ab plane and 59.1 at 10° from a, with a harmonic mean of 25.1.", "The remaining notes are on the crystal's structure and ground state.", "Another structure of this formula, one from Alexandria in space group C2/m too but with its atoms arranged differently, lies 28 meV per atom below the crystal."]}, "run_times": {"this_property": ["r²SCAN single point with band energies, 5 runs (10 atoms, 200 k-points): from 11 s (bands at 112 k-points) to 24 s (bands at 713 k-points) on 16 vCPUs (AMD EPYC), summing to 89 s.", "BoltzTraP2, band interpolation and Boltzmann transport, 3 runs (10 atoms, 5 bands): from 2 s (112 irreducible k-points) to 4 s (713 irreducible k-points) on 4 vCPUs (Intel Xeon), summing to 9 s.", "Together these used 24 vCPU-minutes."]}}